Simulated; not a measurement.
{"formula": "BaMg3Zn2", "space_group": "C2/m", "property": "orbital make-up of the electronic states", "method": {"name": "r²SCAN, with Löwdin's projections of the states", "program": "our DFT code", "known_error": "In our tests on 61 crystals, our DFT code and VASP agreed within 0.05 eV on a centre and 1 point on a share nine times in ten, but another choice of orbitals often changes a share by 10 to 60% of itself, and typically moves a centre by 0.1 eV, or by 0.3 for an early metal's d and 0.7 for a metal's p."}, "notes": ["Our DFT code projects the states on free atoms' orbitals, made orthogonal by Löwdin's method, and our own script averages over energy, so counts and shares are approximate.", "A shell's centre is the mean energy of the middle 80% of its filled states, over all its element's atoms, and its marks are the means around their 10% and 90% points. Its count includes its share of the bonds, so a formally empty shell has one too.", "In our tests against measurement (in arXiv:1505.05245 and arXiv:2007.11150), r²SCAN put the d states of Zn and Cd 1.6 to 3.2 eV too high.", "Energies are from the Fermi level, and states are counted down to −17 eV. A shell may have gaps between its marks, so its centre is a mean and needn't be a level. Weight in a distant band can pull a mark far out, and the centre too.", "Densities of states are of both spins, and are converged to about 5%, except beside narrow peaks and in dips. Those at the Fermi level are averaged over about 0.1 eV, so beside a steep edge they take in its tail.", "The empty d shell of Ba is projected on for the shares, and not for the counts.", "The d shell of Ba is wide enough to take in part of the neighbours' states, so its weight at the Fermi level can be too high.", "These states are calculated without spin–orbit coupling, which would split Ba 5p."], "caution": "Some of these results are doubtful; see the notes after them.", "values": {"filled_shells": {"Ba 5p": {"electrons_per_atom": 6.0, "centre_eV": -13.87, "lower_mark_eV": -14.0, "upper_mark_eV": -13.8}, "Zn 3d": {"electrons_per_atom": 10.0, "centre_eV": -7.26, "lower_mark_eV": -7.5, "upper_mark_eV": -7.1}}, "states_at_the_fermi_level_per_eV_per_atom": 0.61, "mean_states_per_eV_per_atom_in_ranges_from_the_fermi_level": {"−1.5 to 0 eV": 0.48, "−0.3 to 0 eV": 0.69, "0 to 0.3 eV": 0.56, "0 to 1.5 eV": 0.44}, "shares_at_the_fermi_level_percent": {"Ba 5d": 37, "the rest": 63}, "states_at_the_fermi_level_per_eV_per_atom_of_its_element": {"Ba 5d": 1.34, "Zn 3d": 0.006}}, "structure": {"cell": {"a": 17.139, "b": 4.607, "c": 8.593, "beta": 114.55}, "sites": [["Ba", "4i", 0.1544, 0, 0.0683], ["Mg", "4i", 0.0367, 0, 0.3595], ["Mg", "4i", 0.3197, 0, 0.5607], ["Mg", "4i", 0.4098, 0, 0.33], ["Zn", "4i", 0.184, 0, 0.6617], ["Zn", "4i", 0.4831, 0, 0.8426]], "relaxed_in": "r²SCAN", "starting_structure": "a calculated one from the Alexandria database"}, "ground_state": {"method": "r²SCAN", "program": "our DFT code", "energy_above_hull_meV_per_atom": 17, "magnetic_order": "none"}, "notes_on_the_results": {"notes": ["Within 1.5 eV of the Fermi level the density of states, per eV and atom and averaged over about 0.1 eV, is highest (0.71) at −0.20 eV. It stays above half of that from −1.13 to +0.97 eV. Within 1.5 eV of the Fermi level it is lowest (0.28) at −1.25 eV.", "The rest of the states lies in shells that aren't named, such as most elements' outer s, or in no orbital, as between the atoms. At the Fermi level it is so large that the named shells are a poor description. Most metals' empty p shells aren't projected on, so their neighbours' counts and shares take in part of that weight."]}, "run_times": {"this_property": ["Our DFT code, r²SCAN single point with density of states, 2 runs (12 atoms, 320 k-points, 2,025-point k-mesh for the density of states): 91 s each on 16 vCPUs (AMD EPYC).", "Of these, the runs added for the analysis of the shells (methods run: r²SCAN) used 24 vCPU-minutes.", "Of these, the runs added for the analysis of the Fermi level (methods run: r²SCAN) used 24 vCPU-minutes.", "A calculation may also rest on runs that weren't added for it."]}}